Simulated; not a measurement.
{"formula": "RbK3H4", "space_group": "I4/mmm", "property": "electric field gradients and quadrupole couplings", "method": {"name": "r²SCAN", "program": "dft", "known_error": "In our tests on 74 crystals, 83 quadrupole couplings of various elements lay typically 10% from the measured ones, and within 25% four times in five, though small ones can be far off."}, "notes": ["The gradients are for atoms at rest. Vzz is the tensor's principal value of largest size. A coupling is the size of eQVzz/h, for the isotope's tabulated quadrupole moment Q (Stone, IAEA, INDC(NDS)-0833, 2021). A site's number counts its element's sites in the structure's order.", "Our tests had no ²H.", "The remaining notes are on the crystal's structure and ground state.", "The gap in r²SCAN is typically 20 to 30% too narrow, by our tests."], "structure": {"cell": {"a": 5.759, "c": 11.485}, "sites": [["Rb", "2a", 0, 0, 0], ["K", "2b", 0, 0, 0.5], ["K", "4d", 0, 0.5, 0.25], ["H", "4c", 0, 0.5, 0], ["H", "4e", 0, 0, 0.2582]], "relaxed_in": "r²SCAN", "starting_structure": "a calculated one from the Alexandria database"}, "values": {"sites": {"Rb": {"Vzz_1e21_V_per_m2": 1.6, "asymmetry": 0.0, "isotope": "87Rb", "quadrupole_coupling_size_MHz": 5.15, "highest_NQR_line_MHz": 2.58}, "K1": {"Vzz_1e21_V_per_m2": -0.8, "asymmetry": 0.0, "Vzz_axis": "along c (towards a neighbouring H)", "isotope": "39K", "quadrupole_coupling_size_MHz": 1.17, "highest_NQR_line_MHz": 0.585}, "K2": {"Vzz_1e21_V_per_m2": -0.072, "asymmetry": 0.0, "Vzz_axis": "along c (towards a neighbouring H)", "isotope": "39K", "quadrupole_coupling_size_MHz": 0.105, "highest_NQR_line_MHz": 0.053}, "H1": {"Vzz_1e21_V_per_m2": 0.024, "asymmetry": 0.2, "isotope": "2H", "quadrupole_coupling_size_MHz": 0.0016, "highest_NQR_line_MHz": 0.0013}, "H2": {"Vzz_1e21_V_per_m2": 0.014, "asymmetry": 0.0, "isotope": "2H", "quadrupole_coupling_size_MHz": 0.001, "highest_NQR_line_MHz": 0.0008}}}, "ground_state": {"method": "r²SCAN", "program": "dft", "energy_above_hull_meV_per_atom": 6, "magnetic_order": "none"}, "run_times": {"this_property": ["r²SCAN single point with electric field gradients (8 atoms, 200 k-points): 9 s on 4 vCPUs (Intel Xeon)."]}}